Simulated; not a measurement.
{"material": "amorphous Sn₆₅In₃₅ oxide", "nominal_atomic_percent": {"In": 12.39, "O": 64.6, "Sn": 23.01}, "how_its_cells_were_made": "The learned potential PET-MAD-S 1.6 cooled 6 melts of about 98 atoms (starting temperature 3500 to 3900 K) at 77 to 86 K/ps, with its pressure corrected to DFT's, to 45% of their starting temperature, and then to 300 K in a few ps. VASP, in r²SCAN+rVV10 without spin, then relaxed each glass's atoms and volume at 0 K. Springs kept the hot anions from pairing. So fast a quench leaves more disorder than a real glass has, and the composition may really crystallise or unmix.", "cell": "Number 5 of 6. One cell's values scatter about the glass's.", "atoms_in_the_cell": {"In": 12, "O": 64, "Sn": 23}, "structure": {"method": "A learned potential's quench, last relaxed in r²SCAN+rVV10 by our DFT code.", "cubic_cell_side_angstrom": 10.926, "positions_angstrom": {"In": [[8.95, 8.84, 2.66], [6.33, 5.08, 10.12], [8.2, 4.33, 4.38], [4.77, 5.67, 5.78], [3.91, 5.28, 2.48], [8.58, 1.4, 5.78], [8.9, 5.8, 1.4], [2.09, 2.19, 3.85], [4.71, 1.7, 10.15], [6.99, 2.76, 8.24], [2.71, 9.71, 9.32], [0.26, 4.07, 6.42]], "O": [[6.63, 1.13, 4.68], [7.59, 7.2, 2.19], [6.49, 2.99, 10.48], [7.7, 9.09, 0.4], [10.51, 10.45, 8.66], [4.25, 10.26, 3.55], [9.23, 2.41, 4.07], [9.71, 10.53, 5.83], [5.01, 5.06, 8.49], [10.25, 7.87, 8.97], [3.52, 6.31, 4.33], [7.24, 10.05, 2.87], [3.04, 0.32, 10.69], [6.67, 5.7, 4.93], [1.7, 2.96, 7.53], [5.41, 7.21, 6.97], [2.35, 9.14, 5.04], [7.09, 3.23, 6.05], [2.09, 1.04, 2.1], [10.1, 2.29, 7.06], [1.28, 0.62, 5.12], [4.77, 9.19, 8.89], [7.24, 9.47, 6.29], [5.57, 8.28, 4.52], [0.01, 8.35, 6.35], [8.42, 7.27, 7.22], [10.84, 5.34, 8.33], [1.0, 3.81, 4.33], [10.9, 2.82, 1.67], [9.08, 0.32, 0.51], [6.29, 0.37, 9.88], [0.01, 5.78, 0.83], [7.53, 1.63, 1.92], [8.71, 7.88, 4.62], [2.2, 0.19, 7.79], [0.46, 1.73, 10.09], [5.02, 1.39, 1.36], [10.32, 8.63, 0.93], [2.64, 8.23, 7.77], [5.23, 9.7, 0.96], [1.97, 6.31, 2.37], [5.26, 4.73, 1.04], [5.19, 3.55, 3.51], [1.08, 6.05, 6.0], [10.16, 10.67, 3.08], [1.99, 8.02, 10.32], [4.94, 10.55, 6.41], [4.58, 7.28, 2.1], [3.68, 1.53, 4.99], [8.05, 9.44, 8.8], [3.12, 3.11, 10.16], [8.12, 6.29, 10.48], [9.97, 5.56, 3.32], [7.85, 4.21, 2.27], [9.45, 5.14, 5.83], [7.49, 0.91, 7.53], [7.83, 4.56, 8.58], [2.67, 5.76, 8.39], [4.0, 3.87, 6.16], [2.43, 3.68, 1.97], [5.42, 6.99, 10.29], [4.87, 2.27, 8.11], [2.42, 9.04, 2.11], [0.1, 8.15, 3.55]], "Sn": [[9.47, 9.59, 10.29], [7.07, 7.48, 5.72], [5.35, 2.58, 5.29], [3.42, 3.81, 8.19], [4.28, 7.13, 8.62], [6.3, 10.26, 8.07], [3.62, 8.21, 3.65], [6.21, 3.13, 1.74], [6.12, 7.88, 1.0], [0.69, 4.69, 2.49], [10.39, 6.76, 4.97], [3.61, 10.69, 1.67], [1.74, 2.3, 0.51], [6.92, 10.92, 0.89], [9.35, 9.19, 7.29], [1.08, 6.97, 7.86], [3.03, 10.81, 5.98], [0.33, 9.85, 4.64], [9.5, 1.47, 2.27], [6.07, 10.2, 4.55], [1.15, 7.65, 1.15], [0.53, 1.34, 8.18], [9.06, 6.09, 8.71]]}}, "density": {"method": "The volume that VASP's r²SCAN+rVV10 gave after the learned potential's quench.", "known_error": "It was 4% from the measured density (root mean square) in 45 oxide glasses and dense films.", "g_per_cm3": 6.53}, "thermal_conductivity": {"method": "Calculated by the harmonic theory of Allen and Feldman, in r²SCAN+rVV10 without spin, by our plane-wave PAW DFT code. That relaxed the cell's atoms again at its volume, to 0.003 eV/Å, and found its force constants by perturbation theory, at 500 eV and Γ. They were interpolated to 4×4×4 wavevectors, with the long-ranged forces of the Born charges. A mode's diffusivity sums its couplings to the others by the heat flux, and we gave that sum's delta function a Gaussian's standard deviation of 1.1 meV, which is four spacings of the lower half of the modes. The modes have Bose–Einstein statistics, and the structure is frozen at every temperature. Anharmonicity, the long free paths of sound waves, any electrons' heat and a film's interfaces are left out.", "known_error": "It usually reads low, and it failed its check on films. For about 55 bulk oxide glasses at room temperature, it gave a median 0.8 of the measured value, and 0.65 to 1.1 for eight in ten. About a quarter of those were measured as diffusivities, which we multiplied by our own heat capacities. For 19 oxide and nitride films the median was 0.8 too, but that range was 0.5 to 1.6, and it predicted the changes between one laboratory's films no better than assuming none. In–Zn and In–Ga–Zn oxides read 0.45 to 0.75, and no oxide of Hf or Zr could be checked. Other temperatures are nearly unchecked, and the cold values can be much lower still, as Si₃N₄'s was at 100 K.", "at_300_k_w_per_m_k": 0.795, "along_x_y_and_z_at_300_k_w_per_m_k": [0.761, 0.835, 0.788], "by_temperature_w_per_m_k": {"100 K": 0.433, "150 K": 0.575, "200 K": 0.675, "250 K": 0.745, "300 K": 0.795, "400 K": 0.855, "500 K": 0.888, "600 K": 0.908}}, "dielectric_response": {"method": "Perturbation theory in r²SCAN+rVV10 by our DFT code, on a shifted 2×2×2 mesh, with the ions' part from the harmonic modes at Γ. One soft mode can dominate that part in a cell.", "known_error": "These weren't themselves checked against measurements. In 356 oxide cells both constants were a median 2% above those of a method in VASP, whose static constant erred by about 25% against measured oxides. That one was 1.6 to 1.8 times too high for five of nine films with much La or Zr, and only 0.4 to 0.6 of the four highest measured constants, those of Nb₂O₅, SrTa₂O₆, LaLuO₃ and a bismuth borate.", "electronic_dielectric_constant": 4.32, "static_dielectric_constant": 14.5, "mean_born_charges_e": {"In": 3.27, "O": -2.09, "Sn": 4.12}}, "run_times": ["r²SCAN+rVV10 relaxation, perturbation theory with a field and Allen–Feldman sums in our DFT code (99 atoms): 716 s on 16 vCPUs (AMD EPYC)."]}